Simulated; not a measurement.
{"formula": "Np3Te4", "space_group": "I-43d", "property": "band gap", "method": {"name": "HSE06, without phonons or spin–orbit coupling", "program": "dft", "known_error": "In our tests HSE06 left no gap in two magnets that are measured to have one of about 1 eV or more."}, "notes": ["The calculation keeps the crystal's symmetry, so it could miss a gap that needs orbitals or charges to order, or atoms to pair.", "The remaining notes are on the crystal's structure and ground state.", "A partly filled 5f shell has several states in r²SCAN, and a calculation can end in one that is up to 0.1 eV per atom above the lowest, with another gap and another ranking of the magnetic orders. In our tests, r²SCAN's volumes for metals with moments on uranium, plutonium or americium ran from 6% too small to 15% too large.", "The ground state's moments on neptunium are the spins alone, without the orbital moments that spin–orbit coupling brings. The real moments on neptunium, and their order, may be quite different, and in many such metals they vanish.", "DFT can miss strong correlation in the 5f bands of neptunium, so the real states at the Fermi level may be quite different.", "r²SCAN+rVV10 can give a metal moments that are too large, or that the real one lacks, and can choose the wrong order."], "caution": "The crystal's structure or ground state is in some doubt; see the notes after the results.", "structure": {"cell": {"a": 9.446}, "sites": [["Np", "12a", 0.375, 0, 0.25], ["Te", "16c", 0.0749, 0.0749, 0.0749]], "relaxed_in": "r²SCAN+rVV10", "starting_structure": "a measured one from the Crystallography Open Database"}, "values": {"band_gap_eV": 0.0}, "ground_state": {"method": "r²SCAN+rVV10", "program": "dft", "energy_above_hull_meV_per_atom": 0, "band_gap_eV": 0.0, "band_gap_with_spin_orbit_eV": 0.0, "magnetic_order": "ferromagnetic"}, "notes_on_the_results": {"notes": ["It isn't counted as a half-metal in HSE06: the minority spin has a gap of 2.09 eV, but the Fermi level lies at or beyond its upper edge.", "The remaining notes are on the crystal's structure and ground state.", "A distortion to a lower symmetry strains the crystal by up to 0.3% and shifts atoms by up to 0.03 Å, which is averaged out in the structure that is given."]}, "run_times": {"this_property": ["HSE06 single point with band energies (14 atoms, 32 k-points, bands at 7 k-points, spin-polarised): 98 min on 16 vCPUs (AMD EPYC).", "PBEsol+U single point, 4 runs (14 atoms, 2×2×2 k-mesh, spin-polarised): 18 s to 3.6 min each on 4 vCPUs (AMD EPYC), summing to 8.1 min.", "PBEsol+U search for the lowest filling of the orbitals (14 atoms, 2×2×2 k-mesh, spin-polarised, light settings): 82 s on 4 vCPUs (AMD EPYC).", "HSE06 single point with band energies, with its SCF unconverged, 2 runs (14 atoms, 32 k-points, bands at 7 k-points, spin-polarised): 3.4 to 5.0 min each on 32 vCPUs (AMD EPYC).", "Together these used 31 vCPU-hours."]}}